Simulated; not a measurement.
{"formula": "ZrO2", "space_group": "P2_1/c", "property": "point defect", "of": {"defect": "Ga on Zr's site"}, "method": {"name": "HSE06 supercell at one k-point, with the atoms relaxed from where r²SCAN left them after a search in PBEsol, and corrected for its size, with r²SCAN's changes of energy in a larger supercell of 144 atoms", "program": "VASP 6.6.1, with our DFT code for the band gap and the permittivities, and pydefect 0.10.1 for the correction", "known_error": "Only two deep acceptors' levels were checked, which were 0.06 and 0.13 eV deeper than measured; those tests had no larger supercell and no relaxation in the hybrid. This method failed a later check on impurities of many sorts, though it would have passed without the cases in Ge. It missed 11 of 52 measured levels, and we allowed at most a fifth. With each missed one put at a band edge, it was off by 17% of the gap on average, and a guess of mid-gap by 24%. That leaves out 54 more, which it hadn't settled or hadn't been run for. Of the 33 in hosts other than Ge it missed 2, and was off by 9%, against that guess's 24%."}, "notes": ["Charges from +1 to −1 were calculated, in a supercell of 72 atoms whose images lie 9.6 Å apart. There, at one mean-value k-point, away from Γ, VASP relaxed 29 defect structures with PBEsol, and then, with r²SCAN, the best at each charge that the defect held. A relaxation stops, often at its first step in the second functional, once it is predicted to gain under 4 meV more in the first or 8 meV in the second, and that gain is counted. One that runs out of steps may have up to 50 meV left. The size correction (after Kumagai and Oba) uses a static permittivity of 17 to 23 by axis.", "No charge more negative than −1 was calculated, so any level at which this Ga takes electrons into its own s shell is missing. This Ga has no valence electron left to give once the defect's charge is −1, so at +1 the further holes are on the host's atoms. Only the nearest neighbours are listed, so longer bonds may be left out.", "The remaining notes are on the crystal's structure and ground state.", "The gap in r²SCAN is typically 20 to 30% too narrow, by our tests."], "caution": "Some of these results are doubtful; see the notes after them.", "values": {"host_band_gap_eV": 5.26, "stable_charges": [1, -1], "further_charges_may_be_stable": true, "transition_levels": [{"charges": "+1/-1", "above_valence_band_eV": 1.18, "below_conduction_band_eV": 4.08}]}, "structure": {"cell": {"a": 5.154, "b": 5.225, "c": 5.332, "beta": 99.41}, "sites": [["Zr", "4e", 0.2239, 0.0422, 0.2903], ["O", "4e", 0.0503, 0.7427, 0.5222], ["O", "4e", 0.4313, 0.1674, 0.6551]], "relaxed_in": "r²SCAN", "starting_structure": "a measured one from the Crystallography Open Database"}, "ground_state": {"method": "r²SCAN", "program": "our DFT code", "energy_above_hull_meV_per_atom": 0, "magnetic_order": "none"}, "notes_on_the_results": {"notes": ["VASP then relaxed the perfect cell and four of the defect's structures in HSE06, on the same lattice. The perfect cell's atoms moved by up to 0.01 Å, which gained 0.03 eV, and the defect's structures were given the same moves beforehand. The valence-band top is the perfect cell's highest level, moved by r²SCAN's step from its k-point to the true top. The gap of 5.26 eV is HSE06's by our DFT code on r²SCAN's structure, plus the 0.05 eV by which relaxing widened it at the cell's k-point.", "With r²SCAN, VASP also relaxed the states that are stable or nearly so in a larger supercell, of 144 atoms whose images lie 12.5 Å apart, and corrected them likewise. That changed their energies by +0.06 eV at +1, +0.02 eV at 0 and +0.03 eV at −1. HSE06 wasn't run in that cell, and its energies at those charges are given the same changes.", "As the Fermi level rises through the gap, the defect's charge goes from +1 to −1. (+1/−1) lies 1.18 eV above the valence-band top and 4.08 eV below the conduction-band bottom. It takes more than one electron at once (negative U), and there the charge 0 lies 0.36 eV higher.", "Counting from the valence-band top, the study from r²SCAN's energies, in HSE06's gap of 5.21 eV on r²SCAN's structure, has (+1/−1) at 1.01 eV.", "At a charge of −1, it has 6 O at 1.94 to 2.25 Å, where Zr had 7 O at 2.05 to 2.27 Å (of which 1 O is now 2.72 Å away). At a charge of +1, it has 5 O at 1.88 to 2.04 Å, where Zr had 7 O at 2.05 to 2.27 Å (of which 2 O are now 2.37 to 2.78 Å away), and lies 0.5 Å off the site, and one O atom has moved 1.1 Å off its site, and two O have formed a bond of 1.47 Å.", "The defect's own relaxation in HSE06 gained 0.04 eV at +1, 0.51 eV at 0 and 0.01 eV at −1.", "The following capture's numbers are only for information, and aren't settled, since one of its two states isn't counted as stable. At a charge of 0 the defect can capture an electron from the conduction-band bottom, which frees 4.44 eV. The atoms then move, by 3.0 amu^½ Å in mass-weighted distance, and give 1.35 eV to phonons, so the emission peaks at 3.08 eV. Of that relaxation, 0.35 eV is the correction for the cell's size, mostly for the ions' polarisation beyond it. The motion and its forces are only those within the cell. By the forces that set off that motion, the phonons' mean energy is 48 meV, and so the Huang–Rhys factor is 28. That makes the band 0.60 eV wide at half its height in the cold, and 0.70 eV at 300 K. The two states' parabolas cross 1.8 eV up, which is the classical barrier to capture without light. Any error in HSE06's gap passes into these energies. This capture is at the level (0/−1), 0.82 eV above the valence-band top and 4.44 eV below the conduction-band bottom. That isn't among the levels above, since the state at a charge of 0 misses being stable by 0.36 eV where it comes nearest. In that state, with one unpaired electron and 79% of the atoms' spin on one O, it has 6 O at 1.92 to 2.13 Å, where Zr had 7 O at 2.05 to 2.27 Å (of which 1 O is now 2.85 Å away), and lies 0.3 Å off the site.", "HSE06 often makes so wide a gap too narrow, by a few tenths of an eV or, in the widest, by over 2 eV, so levels may lie further from one edge or both than is given, and one just inside the true gap may be missed.", "The functionals r²SCAN and HSE06 agree that this defect can turn positive (a donor level) or negative (an acceptor level), and that it is stable at a charge of +1 and −1. A level counts here however deep it is, and needn't dope the crystal. Further charges may be stable in each. The one level that can be compared is (+1/−1): r²SCAN and HSE06 put it 19% and 22% of the way up their gaps, and differ by 3% of the gap. These results aren't independent: the hybrid starts from r²SCAN's structures and spins and tries no other charge, and r²SCAN takes HSE06's band edges. The defect wasn't calculated in DD-RSH-CAM.", "Across a series of dopants on Zr's site in this crystal, r²SCAN, HSE06 and DD-RSH-CAM mostly agree on the trend of the levels that all three give as values. Among 13 dopants, 30 pairs of those levels have the same charges and lie at least 5% of the gap apart in some functional, and all three put 29 of these pairs in the same order. That leaves out any level that one of them doesn't settle, on which they may agree less. On whether a dopant can turn positive, negative, both or neither anywhere in the gap, they agree for 10 of the 10 whose stable charges all three give."]}, "run_times": {"this_property": ["Our DFT code, r²SCAN single point (12 atoms, 72 k-points): 8 s on 4 vCPUs (AMD EPYC).", "Our DFT code, HSE06 single point with band energies (12 atoms, 40 k-points, bands at 5 k-points): 29 s on 16 vCPUs (AMD EPYC).", "Our DFT code, r²SCAN single point with band energies (12 atoms, 126 k-points, bands at 4 k-points): 7 s on 4 vCPUs (AMD EPYC).", "Our DFT code, r²SCAN DFPT Γ-point phonons, permittivity and Born charges with their ground state (12 atoms, 72 k-points, further k-points of its own for the field's response): 28 s on 16 vCPUs (Intel Xeon).", "pydefect, finite-size charge corrections, 44 runs: 2 to 4 s each on 4 vCPUs (AMD EPYC), summing to 1.8 min.", "Its runs, timed or not, include those on the perfect crystal, and the semilocal search for the defect's structures."]}}